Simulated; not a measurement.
{"material": "amorphous Sr₀.₇Hf₀.₃O₁.₃ on GaN", "family": "amorphous insulators on GaN and silicon carbide", "design": {"channel": "GaN", "host": "Sr", "guest": "Hf", "share": 0.3, "nitrogen": 0}, "what": "one periodic stack of amorphous Sr₀.₇Hf₀.₃O₁.₃ and GaN(0001), with two interfaces", "formula": "Ga120Hf14Sr32H18N120O69", "method": "Quenched from the melt with the learned potential PET-MAD, and partly relaxed in r²SCAN with the channel's inner planes held. The barriers use this stack's line-up, HSE06 edges for the channel, and dielectric-dependent PBE0 edges for the vibrating glass. The channel is two mirrored halves, whose backs are capped with hydrogen and face each other across a gap.", "check_against_measurements": {"summary": "Barriers for holes were compared with 18 photoemission values from three groups, mostly of simple oxides on GaN. A change of insulator within one group's values was 0.63 eV off, against 1.03 eV for predicting no change, but among the metal oxides alone it was hardly better than predicting no change. Barriers for electrons failed the same check (1.6 eV off, no better than no change), and oxynitrides, the interface's own dipole and the other properties are unchecked.", "properties": {"barrier for holes": {"bar": "missed, with an error in a change of 0.63 eV, where 0.5 was allowed and predicting no change gives 1.03", "least_change_taken_as_resolved": "0.65 eV"}}, "failed": {"barrier for electrons": "an error in a change of 1.63 eV, against a bar of 0.50 and 1.60 for predicting no change"}}, "known_limit": "Against 12 measured cases on GaN and SiC, ten of this method's conduction edges were within about 0.8 eV, as often high as low. MgO's was about 3 eV too low, and that of an oxide of Al and Ti 1.5 eV too high. So a change in the barrier for electrons between insulators was no better than predicting none.", "caveats": ["By our own rule, a cell is partly crystallised if its cations' strongest Bragg peak is over half a perfect crystal's. Glassy ones have 0.15 to 0.4 of it, and some lie between.", "The hybrid's gaps of these glasses can miss those of real films by about 2 eV either way. Silica's is 9.9 eV against a measured 8.9 (Afanas'ev and Stesmans, 2000), and MgO's barriers on GaN are 2.3 eV for holes and 0.1 for electrons, against a measured 1.2 and 2.8 (Supardan and colleagues, 2019)."], "quench_ps": 13.8, "partly_crystallised": false, "strongest_bragg_peak_of_the_cations": 0.257, "barriers_ev": {"electrons": 1.249, "holes": 0.92}, "r2scan_gap_at_one_k_point_ev": 2.145, "largest_force_left_ev_angstrom": 0.477, "structure_from_learned_potential": {"lattice_angstrom": [[9.567, 5.524, 0.0], [-9.567, 5.524, 0.0], [0.0, 0.0, 50.142]], "sites_fractional": [["Ga", 0.9942, 0.4967, 0.5612], ["Ga", 0.167, 0.8347, 0.5518], ["Ga", 0.0034, 0.0032, 0.5484], ["Ga", 0.1731, 0.3352, 0.561], ["Ga", 0.3276, 0.6646, 0.5595], ["Ga", 0.3209, 0.1604, 0.5595], ["Ga", 0.4988, 0.5034, 0.5611], ["Ga", 0.6677, 0.8369, 0.5571], ["Ga", 0.5012, 0.9983, 0.5597], ["Ga", 0.661, 0.3309, 0.5632], ["Ga", 0.8303, 0.6716, 0.5626], ["Ga", 0.8455, 0.1742, 0.5624], ["N", 0.1621, 0.665, 0.5467], ["N", 0.3362, 0.0012, 0.5455], ["N", 0.1672, 0.1702, 0.544], ["N", 0.3351, 0.5034, 0.5465], ["N", 0.4966, 0.8322, 0.5462], ["N", 0.4923, 0.3301, 0.549], ["N", 0.6666, 0.668, 0.5466], ["N", 0.8352, 0.0036, 0.5458], ["N", 0.6709, 0.1672, 0.5489], ["N", 0.8268, 0.5012, 0.5485], ["N", 0.9987, 0.8321, 0.5454], ["N", 0.0064, 0.3367, 0.547], ["Ga", 0.1659, 0.6632, 0.5072], ["Ga", 0.3361, 0.0023, 0.5066], ["Ga", 0.1702, 0.171, 0.5058], ["Ga", 0.3341, 0.5002, 0.5081], ["Ga", 0.4985, 0.8329, 0.5076], ["Ga", 0.5003, 0.334, 0.509], ["Ga", 0.6664, 0.6657, 0.508], ["Ga", 0.8303, 0.0012, 0.5065], ["Ga", 0.6682, 0.168, 0.5092], ["Ga", 0.832, 0.4996, 0.5093], ["Ga", 0.9976, 0.8298, 0.5057], ["Ga", 0.001, 0.3334, 0.5086], ["N", 0.0, 0.5, 0.495], ["N", 0.1667, 0.8333, 0.495], ["N", 0.0, 0.0, 0.495], ["N", 0.1667, 0.3333, 0.495], ["N", 0.3333, 0.6667, 0.495], ["N", 0.3333, 0.1667, 0.495], ["N", 0.5, 0.5, 0.495], ["N", 0.6667, 0.8333, 0.495], ["N", 0.5, 0.0, 0.495], ["N", 0.6667, 0.3333, 0.495], ["N", 0.8333, 0.6667, 0.495], ["N", 0.8333, 0.1667, 0.495], ["Ga", 0.0, 0.5, 0.456], ["Ga", 0.1667, 0.8333, 0.456], ["Ga", 0.0, 0.0, 0.456], ["Ga", 0.1667, 0.3333, 0.456], ["Ga", 0.3333, 0.6667, 0.456], ["Ga", 0.3333, 0.1667, 0.456], ["Ga", 0.5, 0.5, 0.456], ["Ga", 0.6667, 0.8333, 0.456], ["Ga", 0.5, 0.0, 0.456], ["Ga", 0.6667, 0.3333, 0.456], ["Ga", 0.8333, 0.6667, 0.456], ["Ga", 0.8333, 0.1667, 0.456], ["N", 0.1667, 0.6667, 0.4432], ["N", 0.3333, 1.0, 0.4432], ["N", 0.1667, 0.1667, 0.4432], ["N", 0.3333, 0.5, 0.4432], ["N", 0.5, 0.8333, 0.4432], ["N", 0.5, 0.3333, 0.4432], ["N", 0.6667, 0.6667, 0.4432], ["N", 0.8333, 1.0, 0.4432], ["N", 0.6667, 0.1667, 0.4432], ["N", 0.8333, 0.5, 0.4432], ["N", 0.0, 0.8333, 0.4432], ["N", 1.0, 0.3333, 0.4432], ["Ga", 0.1667, 0.6667, 0.4042], ["Ga", 0.3333, 1.0, 0.4042], ["Ga", 0.1667, 0.1667, 0.4042], ["Ga", 0.3333, 0.5, 0.4042], ["Ga", 0.5, 0.8333, 0.4042], ["Ga", 0.5, 0.3333, 0.4042], ["Ga", 0.6667, 0.6667, 0.4042], ["Ga", 0.8333, 1.0, 0.4042], ["Ga", 0.6667, 0.1667, 0.4042], ["Ga", 0.8333, 0.5, 0.4042], ["Ga", 0.0, 0.8333, 0.4042], ["Ga", 1.0, 0.3333, 0.4042], ["N", 0.0, 0.5, 0.3914], ["N", 0.1667, 0.8333, 0.3914], ["N", 0.0, 0.0, 0.3914], ["N", 0.1667, 0.3333, 0.3914], ["N", 0.3333, 0.6667, 0.3914], ["N", 0.3333, 0.1667, 0.3914], ["N", 0.5, 0.5, 0.3914], ["N", 0.6667, 0.8333, 0.3914], ["N", 0.5, 0.0, 0.3914], ["N", 0.6667, 0.3333, 0.3914], ["N", 0.8333, 0.6667, 0.3914], ["N", 0.8333, 0.1667, 0.3914], ["Ga", 0.0, 0.5, 0.3524], ["Ga", 0.1667, 0.8333, 0.3524], ["Ga", 0.0, 0.0, 0.3524], ["Ga", 0.1667, 0.3333, 0.3524], ["Ga", 0.3333, 0.6667, 0.3524], ["Ga", 0.3333, 0.1667, 0.3524], ["Ga", 0.5, 0.5, 0.3524], ["Ga", 0.6667, 0.8333, 0.3524], ["Ga", 0.5, 0.0, 0.3524], ["Ga", 0.6667, 0.3333, 0.3524], ["Ga", 0.8333, 0.6667, 0.3524], ["Ga", 0.8333, 0.1667, 0.3524], ["N", 0.1667, 0.6667, 0.3396], ["N", 0.3333, 1.0, 0.3396], ["N", 0.1667, 0.1667, 0.3396], ["N", 0.3333, 0.5, 0.3396], ["N", 0.5, 0.8333, 0.3396], ["N", 0.5, 0.3333, 0.3396], ["N", 0.6667, 0.6667, 0.3396], ["N", 0.8333, 1.0, 0.3396], ["N", 0.6667, 0.1667, 0.3396], ["N", 0.8333, 0.5, 0.3396], ["N", 0.0, 0.8333, 0.3396], ["N", 1.0, 0.3333, 0.3396], ["H", 0.3333, 1.0, 0.3193], ["H", 0.1667, 0.1667, 0.3193], ["H", 0.3333, 0.5, 0.3193], ["H", 0.5, 0.8333, 0.3193], ["H", 0.6667, 0.6667, 0.3193], ["H", 0.6667, 0.1667, 0.3193], ["H", 0.8333, 0.5, 0.3193], ["H", 0.0, 0.8333, 0.3193], ["H", 1.0, 0.3333, 0.3193], ["Ga", 0.0054, 0.5064, 0.9997], ["Ga", 0.1723, 0.8461, 0.9968], ["Ga", 0.0011, 0.0031, 0.008], ["Ga", 0.1625, 0.3317, 0.9998], ["Ga", 0.3488, 0.666, 0.9967], ["Ga", 0.3353, 0.173, 0.9993], ["Ga", 0.5024, 0.4998, 0.0072], ["Ga", 0.6787, 0.8421, 0.9965], ["Ga", 0.5011, 0.9969, 0.9969], ["Ga", 0.6715, 0.3365, 0.0], ["Ga", 0.8385, 0.6687, 0.0021], ["Ga", 0.8349, 0.1751, 0.0006], ["N", 0.1783, 0.6755, 0.0098], ["N", 0.339, 0.0069, 0.0117], ["N", 0.1682, 0.1699, 0.0137], ["N", 0.3324, 0.4958, 0.013], ["N", 0.5091, 0.8346, 0.0112], ["N", 0.5049, 0.3351, 0.0141], ["N", 0.6695, 0.6712, 0.0122], ["N", 0.8357, 0.007, 0.0133], ["N", 0.6637, 0.166, 0.0125], ["N", 0.8378, 0.5018, 0.0138], ["N", 0.0043, 0.8373, 0.0139], ["N", 0.0025, 0.3395, 0.0137], ["Ga", 0.169, 0.6686, 0.05], ["Ga", 0.3346, 0.0004, 0.0506], ["Ga", 0.1691, 0.1692, 0.0527], ["Ga", 0.3313, 0.5002, 0.0523], ["Ga", 0.501, 0.8339, 0.0504], ["Ga", 0.5009, 0.3317, 0.0528], ["Ga", 0.6686, 0.6696, 0.0522], ["Ga", 0.8312, 0.0007, 0.0525], ["Ga", 0.665, 0.1657, 0.0512], ["Ga", 0.834, 0.499, 0.0521], ["Ga", 0.0018, 0.8325, 0.0529], ["Ga", 0.9999, 0.3343, 0.0519], ["N", 0.0, 0.5, 0.0646], ["N", 0.1667, 0.8333, 0.0646], ["N", 0.0, 0.0, 0.0646], ["N", 0.1667, 0.3333, 0.0646], ["N", 0.3333, 0.6667, 0.0646], ["N", 0.3333, 0.1667, 0.0646], ["N", 0.5, 0.5, 0.0646], ["N", 0.6667, 0.8333, 0.0646], ["N", 0.5, 0.0, 0.0646], ["N", 0.6667, 0.3333, 0.0646], ["N", 0.8333, 0.6667, 0.0646], ["N", 0.8333, 0.1667, 0.0646], ["Ga", 0.0, 0.5, 0.1036], ["Ga", 0.1667, 0.8333, 0.1036], ["Ga", 0.0, 0.0, 0.1036], ["Ga", 0.1667, 0.3333, 0.1036], ["Ga", 0.3333, 0.6667, 0.1036], ["Ga", 0.3333, 0.1667, 0.1036], ["Ga", 0.5, 0.5, 0.1036], ["Ga", 0.6667, 0.8333, 0.1036], ["Ga", 0.5, 0.0, 0.1036], ["Ga", 0.6667, 0.3333, 0.1036], ["Ga", 0.8333, 0.6667, 0.1036], ["Ga", 0.8333, 0.1667, 0.1036], ["N", 0.1667, 0.6667, 0.1164], ["N", 0.3333, 1.0, 0.1164], ["N", 0.1667, 0.1667, 0.1164], ["N", 0.3333, 0.5, 0.1164], ["N", 0.5, 0.8333, 0.1164], ["N", 0.5, 0.3333, 0.1164], ["N", 0.6667, 0.6667, 0.1164], ["N", 0.8333, 1.0, 0.1164], ["N", 0.6667, 0.1667, 0.1164], ["N", 0.8333, 0.5, 0.1164], ["N", 0.0, 0.8333, 0.1164], ["N", 1.0, 0.3333, 0.1164], ["Ga", 0.1667, 0.6667, 0.1554], ["Ga", 0.3333, 1.0, 0.1554], ["Ga", 0.1667, 0.1667, 0.1554], ["Ga", 0.3333, 0.5, 0.1554], ["Ga", 0.5, 0.8333, 0.1554], ["Ga", 0.5, 0.3333, 0.1554], ["Ga", 0.6667, 0.6667, 0.1554], ["Ga", 0.8333, 1.0, 0.1554], ["Ga", 0.6667, 0.1667, 0.1554], ["Ga", 0.8333, 0.5, 0.1554], ["Ga", 0.0, 0.8333, 0.1554], ["Ga", 1.0, 0.3333, 0.1554], ["N", 0.0, 0.5, 0.1682], ["N", 0.1667, 0.8333, 0.1682], ["N", 0.0, 0.0, 0.1682], ["N", 0.1667, 0.3333, 0.1682], ["N", 0.3333, 0.6667, 0.1682], ["N", 0.3333, 0.1667, 0.1682], ["N", 0.5, 0.5, 0.1682], ["N", 0.6667, 0.8333, 0.1682], ["N", 0.5, 0.0, 0.1682], ["N", 0.6667, 0.3333, 0.1682], ["N", 0.8333, 0.6667, 0.1682], ["N", 0.8333, 0.1667, 0.1682], ["Ga", 0.0, 0.5, 0.2072], ["Ga", 0.1667, 0.8333, 0.2072], ["Ga", 0.0, 0.0, 0.2072], ["Ga", 0.1667, 0.3333, 0.2072], ["Ga", 0.3333, 0.6667, 0.2072], ["Ga", 0.3333, 0.1667, 0.2072], ["Ga", 0.5, 0.5, 0.2072], ["Ga", 0.6667, 0.8333, 0.2072], ["Ga", 0.5, 0.0, 0.2072], ["Ga", 0.6667, 0.3333, 0.2072], ["Ga", 0.8333, 0.6667, 0.2072], ["Ga", 0.8333, 0.1667, 0.2072], ["N", 0.1667, 0.6667, 0.2199], ["N", 0.3333, 1.0, 0.2199], ["N", 0.1667, 0.1667, 0.2199], ["N", 0.3333, 0.5, 0.2199], ["N", 0.5, 0.8333, 0.2199], ["N", 0.5, 0.3333, 0.2199], ["N", 0.6667, 0.6667, 0.2199], ["N", 0.8333, 1.0, 0.2199], ["N", 0.6667, 0.1667, 0.2199], ["N", 0.8333, 0.5, 0.2199], ["N", 0.0, 0.8333, 0.2199], ["N", 1.0, 0.3333, 0.2199], ["H", 0.3333, 1.0, 0.2403], ["H", 0.1667, 0.1667, 0.2403], ["H", 0.3333, 0.5, 0.2403], ["H", 0.5, 0.8333, 0.2403], ["H", 0.6667, 0.6667, 0.2403], ["H", 0.6667, 0.1667, 0.2403], ["H", 0.8333, 0.5, 0.2403], ["H", 0.0, 0.8333, 0.2403], ["H", 1.0, 0.3333, 0.2403], ["O", 0.9274, 0.6303, 0.788], ["O", 0.2132, 0.3054, 0.89], ["Hf", 0.1432, 0.8137, 0.785], ["O", 0.8336, 0.1981, 0.9647], ["O", 0.85, 0.9986, 0.7783], ["Hf", 0.997, 0.534, 0.8904], ["O", 0.6716, 0.3584, 0.9637], ["Sr", 0.8298, 0.787, 0.796], ["O", 0.6543, 0.4539, 0.6632], ["O", 0.1464, 0.4801, 0.9167], ["O", 0.4071, 0.6146, 0.788], ["O", 0.6323, 0.3342, 0.7317], ["O", 0.6707, 0.8663, 0.5934], ["O", 0.0114, 0.5141, 0.6592], ["Hf", 0.106, 0.7177, 0.6616], ["O", 0.9972, 0.5049, 0.9625], ["O", 0.2199, 0.3188, 0.5945], ["O", 0.5235, 0.5451, 0.5978], ["O", 0.1435, 0.7932, 0.625], ["Sr", 0.7987, 0.3771, 0.6913], ["Sr", 0.0155, 0.1722, 0.8097], ["O", 0.4427, 0.5596, 0.8954], ["Sr", 0.6999, 0.0256, 0.9342], ["O", 0.3179, 0.5672, 0.7239], ["O", 0.8547, 0.3868, 0.916], ["Sr", 0.151, 0.6714, 0.7271], ["Hf", 0.8191, 0.5199, 0.9423], ["O", 0.2065, 0.6769, 0.7725], ["Hf", 0.252, 0.6162, 0.8081], ["Hf", 0.3175, 0.2075, 0.8727], ["O", 0.9955, 0.6695, 0.9167], ["Sr", 0.6363, 0.4959, 0.8795], ["O", 0.6001, 0.8781, 0.8911], ["O", 0.7074, 0.7318, 0.8416], ["O", 0.8787, 0.1677, 0.5978], ["Hf", 0.8537, 0.0794, 0.7434], ["O", 0.3298, 0.0036, 0.7775], ["Sr", 0.4361, 0.0553, 0.6863], ["O", 0.5442, 0.748, 0.6478], ["O", 0.7082, 0.3378, 0.7868], ["Sr", 0.4141, 0.3325, 0.6263], ["Sr", 0.8906, 0.4489, 0.8194], ["Sr", 0.5717, 0.1362, 0.76], ["O", 0.9428, 0.2787, 0.7447], ["O", 0.7409, 0.8706, 0.9617], ["Sr", 0.4749, 0.1644, 0.9411], ["Sr", 0.8286, 0.5198, 0.6204], ["O", 0.2106, 0.6746, 0.8838], ["Hf", 0.9899, 0.3358, 0.9413], ["Hf", 0.5101, 0.708, 0.6103], ["O", 0.9861, 0.4838, 0.5965], ["O", 0.6972, 0.5711, 0.9225], ["Sr", 0.1855, 0.4147, 0.7591], ["Sr", 0.3237, 0.3799, 0.935], ["Hf", 0.7462, 0.8853, 0.8676], ["Sr", 0.2247, 0.7156, 0.9407], ["O", 0.3825, 0.6388, 0.9617], ["Sr", 0.5783, 0.6982, 0.9317], ["Sr", 0.8814, 0.7698, 0.7207], ["Sr", 0.744, 0.7028, 0.6592], ["Sr", 0.6773, 0.1412, 0.6217], ["Hf", 0.0076, 0.1926, 0.877], ["O", 0.4468, 0.3316, 0.8455], ["Sr", 0.7107, 0.954, 0.6821], ["O", 0.9609, 0.0311, 0.7181], ["O", 0.2177, 0.2395, 0.7819], ["Sr", 0.9739, 0.8695, 0.9373], ["O", 0.6382, 0.3175, 0.5993], ["O", 0.0902, 0.4281, 0.8058], ["O", 0.4671, 0.9811, 0.5964], ["O", 0.902, 0.5541, 0.7277], ["Sr", 0.3536, 0.5998, 0.6784], ["O", 0.1688, 0.8787, 0.9614], ["Hf", 0.7718, 0.4897, 0.7587], ["O", 0.2763, 0.7876, 0.6835], ["O", 0.6714, 0.1403, 0.6696], ["Sr", 0.0514, 0.8483, 0.8556], ["O", 0.9053, 0.9134, 0.8886], ["O", 0.0697, 0.9161, 0.8088], ["O", 0.6932, 0.6186, 0.7595], ["O", 0.6402, 0.7038, 0.7012], ["O", 0.0884, 0.839, 0.748], ["O", 0.3277, 0.6643, 0.5963], ["O", 0.2655, 0.3717, 0.6578], ["O", 0.4977, 0.9795, 0.9604], ["Sr", 0.9225, 0.9742, 0.6092], ["O", 0.0383, 0.382, 0.8668], ["Sr", 0.5073, 0.4161, 0.7037], ["Sr", 0.1976, 0.0855, 0.7457], ["O", 0.13, 0.3199, 0.9639], ["O", 0.3411, 0.2267, 0.9653], ["O", 0.3574, 0.092, 0.6444], ["O", 0.8967, 0.9818, 0.6535], ["O", 0.3444, 0.6022, 0.8438], ["Sr", 0.094, 0.3875, 0.623], ["Hf", 0.3014, 0.9717, 0.6141], ["Hf", 0.2633, 0.5157, 0.8805], ["O", 0.976, 0.7632, 0.6776], ["O", 0.2318, 0.0647, 0.5909], ["O", 0.8899, 0.5613, 0.8619], ["O", 0.2196, 0.7695, 0.8228], ["O", 0.8628, 0.6777, 0.9667], ["O", 0.1217, 0.1348, 0.8514], ["Sr", 0.5355, 0.7193, 0.7448], ["O", 0.8517, 0.722, 0.5974], ["O", 0.2966, 0.0204, 0.8649], ["Sr", 0.3023, 0.1334, 0.812], ["O", 0.84, 0.0743, 0.8514], ["Sr", 0.4993, 0.5371, 0.8204], ["Sr", 0.1252, 0.1302, 0.6774], ["Sr", 0.3889, 0.8622, 0.8607], ["O", 0.3212, 0.1692, 0.7054], ["O", 0.4434, 0.2752, 0.9033], ["O", 0.9361, 0.173, 0.914], ["O", 0.6535, 0.9923, 0.7324]]}, "structure_after_r2scan": {"lattice_angstrom": [[9.567, 5.524, 0.0], [-9.567, 5.524, 0.0], [0.0, 0.0, 50.142]], "sites_fractional": [["Ga", 0.9941, 0.4994, 0.5615], ["Ga", 0.1631, 0.8458, 0.5566], ["Ga", 0.9989, 0.9972, 0.5498], ["Ga", 0.1703, 0.3283, 0.5613], ["Ga", 0.3225, 0.6635, 0.5591], ["Ga", 0.3213, 0.1563, 0.5567], ["Ga", 0.4964, 0.5018, 0.5615], ["Ga", 0.6637, 0.8339, 0.5579], ["Ga", 0.4975, 0.9955, 0.5594], ["Ga", 0.659, 0.328, 0.563], ["Ga", 0.8289, 0.6702, 0.5621], ["Ga", 0.841, 0.1727, 0.563], ["N", 0.16, 0.6725, 0.5476], ["N", 0.3384, 0.002, 0.5444], ["N", 0.164, 0.164, 0.5442], ["N", 0.3307, 0.4996, 0.5471], ["N", 0.4943, 0.8296, 0.5462], ["N", 0.4913, 0.3301, 0.5489], ["N", 0.6627, 0.6657, 0.5469], ["N", 0.8323, 0.0019, 0.5466], ["N", 0.6679, 0.1647, 0.5488], ["N", 0.8242, 0.4985, 0.5484], ["N", 0.9917, 0.8274, 0.5443], ["N", 0.0047, 0.3355, 0.5477], ["Ga", 0.1653, 0.6663, 0.5082], ["Ga", 0.335, 0.0003, 0.5064], ["Ga", 0.1686, 0.1695, 0.5058], ["Ga", 0.3335, 0.4998, 0.5084], ["Ga", 0.4984, 0.8328, 0.5077], ["Ga", 0.5004, 0.3341, 0.5088], ["Ga", 0.6663, 0.6657, 0.5083], ["Ga", 0.8305, 0.001, 0.507], ["Ga", 0.6675, 0.1673, 0.5092], ["Ga", 0.8318, 0.4997, 0.5093], ["Ga", 0.9983, 0.8296, 0.5059], ["Ga", 0.0009, 0.3336, 0.509], ["N", 0.0, 0.5, 0.495], ["N", 0.1667, 0.8333, 0.495], ["N", 0.0, 0.0, 0.495], ["N", 0.1667, 0.3333, 0.495], ["N", 0.3333, 0.6667, 0.495], ["N", 0.3333, 0.1667, 0.495], ["N", 0.5, 0.5, 0.495], ["N", 0.6667, 0.8333, 0.495], ["N", 0.5, 0.0, 0.495], ["N", 0.6667, 0.3333, 0.495], ["N", 0.8333, 0.6667, 0.495], ["N", 0.8333, 0.1667, 0.495], ["Ga", 0.0, 0.5, 0.456], ["Ga", 0.1667, 0.8333, 0.456], ["Ga", 0.0, 0.0, 0.456], ["Ga", 0.1667, 0.3333, 0.456], ["Ga", 0.3333, 0.6667, 0.456], ["Ga", 0.3333, 0.1667, 0.456], ["Ga", 0.5, 0.5, 0.456], ["Ga", 0.6667, 0.8333, 0.456], ["Ga", 0.5, 0.0, 0.456], ["Ga", 0.6667, 0.3333, 0.456], ["Ga", 0.8333, 0.6667, 0.456], ["Ga", 0.8333, 0.1667, 0.456], ["N", 0.1667, 0.6667, 0.4432], ["N", 0.3333, 1.0, 0.4432], ["N", 0.1667, 0.1667, 0.4432], ["N", 0.3333, 0.5, 0.4432], ["N", 0.5, 0.8333, 0.4432], ["N", 0.5, 0.3333, 0.4432], ["N", 0.6667, 0.6667, 0.4432], ["N", 0.8333, 1.0, 0.4432], ["N", 0.6667, 0.1667, 0.4432], ["N", 0.8333, 0.5, 0.4432], ["N", 0.0, 0.8333, 0.4432], ["N", 1.0, 0.3333, 0.4432], ["Ga", 0.1667, 0.6667, 0.4042], ["Ga", 0.3333, 1.0, 0.4042], ["Ga", 0.1667, 0.1667, 0.4042], ["Ga", 0.3333, 0.5, 0.4042], ["Ga", 0.5, 0.8333, 0.4042], ["Ga", 0.5, 0.3333, 0.4042], ["Ga", 0.6667, 0.6667, 0.4042], ["Ga", 0.8333, 1.0, 0.4042], ["Ga", 0.6667, 0.1667, 0.4042], ["Ga", 0.8333, 0.5, 0.4042], ["Ga", 0.0, 0.8333, 0.4042], ["Ga", 1.0, 0.3333, 0.4042], ["N", 0.0, 0.5, 0.3914], ["N", 0.1667, 0.8333, 0.3914], ["N", 0.0, 0.0, 0.3914], ["N", 0.1667, 0.3333, 0.3914], ["N", 0.3333, 0.6667, 0.3914], ["N", 0.3333, 0.1667, 0.3914], ["N", 0.5, 0.5, 0.3914], ["N", 0.6667, 0.8333, 0.3914], ["N", 0.5, 0.0, 0.3914], ["N", 0.6667, 0.3333, 0.3914], ["N", 0.8333, 0.6667, 0.3914], ["N", 0.8333, 0.1667, 0.3914], ["Ga", 0.0, 0.5, 0.3524], ["Ga", 0.1667, 0.8333, 0.3524], ["Ga", 0.0, 0.0, 0.3524], ["Ga", 0.1667, 0.3333, 0.3524], ["Ga", 0.3333, 0.6667, 0.3524], ["Ga", 0.3333, 0.1667, 0.3524], ["Ga", 0.5, 0.5, 0.3524], ["Ga", 0.6667, 0.8333, 0.3524], ["Ga", 0.5, 0.0, 0.3524], ["Ga", 0.6667, 0.3333, 0.3524], ["Ga", 0.8333, 0.6667, 0.3524], ["Ga", 0.8333, 0.1667, 0.3524], ["N", 0.1667, 0.6667, 0.3396], ["N", 0.3333, 1.0, 0.3396], ["N", 0.1667, 0.1667, 0.3396], ["N", 0.3333, 0.5, 0.3396], ["N", 0.5, 0.8333, 0.3396], ["N", 0.5, 0.3333, 0.3396], ["N", 0.6667, 0.6667, 0.3396], ["N", 0.8333, 1.0, 0.3396], ["N", 0.6667, 0.1667, 0.3396], ["N", 0.8333, 0.5, 0.3396], ["N", 0.0, 0.8333, 0.3396], ["N", 1.0, 0.3333, 0.3396], ["H", 0.3333, 1.0, 0.3193], ["H", 0.1667, 0.1667, 0.3193], ["H", 0.3333, 0.5, 0.3193], ["H", 0.5, 0.8333, 0.3193], ["H", 0.6667, 0.6667, 0.3193], ["H", 0.6667, 0.1667, 0.3193], ["H", 0.8333, 0.5, 0.3193], ["H", 0.0, 0.8333, 0.3193], ["H", 1.0, 0.3333, 0.3193], ["Ga", 0.007, 0.5047, 0.9995], ["Ga", 0.1739, 0.8414, 0.9971], ["Ga", 0.0011, 0.0019, 0.0073], ["Ga", 0.1644, 0.3311, 0.9997], ["Ga", 0.3513, 0.6651, 0.9969], ["Ga", 0.3395, 0.1731, 0.9989], ["Ga", 0.501, 0.4974, 0.0065], ["Ga", 0.6781, 0.8418, 0.9973], ["Ga", 0.5031, 0.998, 0.9965], ["Ga", 0.6752, 0.3358, 0.0016], ["Ga", 0.8356, 0.6669, 0.9998], ["Ga", 0.8353, 0.1724, 0.9998], ["N", 0.1798, 0.6726, 0.0102], ["N", 0.3394, 0.0053, 0.0116], ["N", 0.1701, 0.1681, 0.0132], ["N", 0.3325, 0.4945, 0.0134], ["N", 0.5092, 0.8354, 0.0115], ["N", 0.5077, 0.3353, 0.0143], ["N", 0.6687, 0.6691, 0.0122], ["N", 0.8369, 0.0066, 0.0137], ["N", 0.6665, 0.1644, 0.0128], ["N", 0.842, 0.5059, 0.0135], ["N", 0.0022, 0.834, 0.0127], ["N", 0.0026, 0.3372, 0.0133], ["Ga", 0.1693, 0.6679, 0.05], ["Ga", 0.3349, 0.0004, 0.0504], ["Ga", 0.1691, 0.1689, 0.0523], ["Ga", 0.3314, 0.5001, 0.0523], ["Ga", 0.5009, 0.8341, 0.0504], ["Ga", 0.5009, 0.3319, 0.0527], ["Ga", 0.6686, 0.6691, 0.0518], ["Ga", 0.8316, 0.001, 0.0524], ["Ga", 0.6655, 0.1649, 0.0513], ["Ga", 0.8349, 0.5004, 0.0518], ["Ga", 0.0011, 0.8317, 0.0521], ["Ga", 0.9996, 0.334, 0.0516], ["N", 0.0, 0.5, 0.0646], ["N", 0.1667, 0.8333, 0.0646], ["N", 0.0, 0.0, 0.0646], ["N", 0.1667, 0.3333, 0.0646], ["N", 0.3333, 0.6667, 0.0646], ["N", 0.3333, 0.1667, 0.0646], ["N", 0.5, 0.5, 0.0646], ["N", 0.6667, 0.8333, 0.0646], ["N", 0.5, 0.0, 0.0646], ["N", 0.6667, 0.3333, 0.0646], ["N", 0.8333, 0.6667, 0.0646], ["N", 0.8333, 0.1667, 0.0646], ["Ga", 0.0, 0.5, 0.1036], ["Ga", 0.1667, 0.8333, 0.1036], ["Ga", 0.0, 0.0, 0.1036], ["Ga", 0.1667, 0.3333, 0.1036], ["Ga", 0.3333, 0.6667, 0.1036], ["Ga", 0.3333, 0.1667, 0.1036], ["Ga", 0.5, 0.5, 0.1036], ["Ga", 0.6667, 0.8333, 0.1036], ["Ga", 0.5, 0.0, 0.1036], ["Ga", 0.6667, 0.3333, 0.1036], ["Ga", 0.8333, 0.6667, 0.1036], ["Ga", 0.8333, 0.1667, 0.1036], ["N", 0.1667, 0.6667, 0.1164], ["N", 0.3333, 1.0, 0.1164], ["N", 0.1667, 0.1667, 0.1164], ["N", 0.3333, 0.5, 0.1164], ["N", 0.5, 0.8333, 0.1164], ["N", 0.5, 0.3333, 0.1164], ["N", 0.6667, 0.6667, 0.1164], ["N", 0.8333, 1.0, 0.1164], ["N", 0.6667, 0.1667, 0.1164], ["N", 0.8333, 0.5, 0.1164], ["N", 0.0, 0.8333, 0.1164], ["N", 1.0, 0.3333, 0.1164], ["Ga", 0.1667, 0.6667, 0.1554], ["Ga", 0.3333, 1.0, 0.1554], ["Ga", 0.1667, 0.1667, 0.1554], ["Ga", 0.3333, 0.5, 0.1554], ["Ga", 0.5, 0.8333, 0.1554], ["Ga", 0.5, 0.3333, 0.1554], ["Ga", 0.6667, 0.6667, 0.1554], ["Ga", 0.8333, 1.0, 0.1554], ["Ga", 0.6667, 0.1667, 0.1554], ["Ga", 0.8333, 0.5, 0.1554], ["Ga", 0.0, 0.8333, 0.1554], ["Ga", 1.0, 0.3333, 0.1554], ["N", 0.0, 0.5, 0.1682], ["N", 0.1667, 0.8333, 0.1682], ["N", 0.0, 0.0, 0.1682], ["N", 0.1667, 0.3333, 0.1682], ["N", 0.3333, 0.6667, 0.1682], ["N", 0.3333, 0.1667, 0.1682], ["N", 0.5, 0.5, 0.1682], ["N", 0.6667, 0.8333, 0.1682], ["N", 0.5, 0.0, 0.1682], ["N", 0.6667, 0.3333, 0.1682], ["N", 0.8333, 0.6667, 0.1682], ["N", 0.8333, 0.1667, 0.1682], ["Ga", 0.0, 0.5, 0.2072], ["Ga", 0.1667, 0.8333, 0.2072], ["Ga", 0.0, 0.0, 0.2072], ["Ga", 0.1667, 0.3333, 0.2072], ["Ga", 0.3333, 0.6667, 0.2072], ["Ga", 0.3333, 0.1667, 0.2072], ["Ga", 0.5, 0.5, 0.2072], ["Ga", 0.6667, 0.8333, 0.2072], ["Ga", 0.5, 0.0, 0.2072], ["Ga", 0.6667, 0.3333, 0.2072], ["Ga", 0.8333, 0.6667, 0.2072], ["Ga", 0.8333, 0.1667, 0.2072], ["N", 0.1667, 0.6667, 0.2199], ["N", 0.3333, 1.0, 0.2199], ["N", 0.1667, 0.1667, 0.2199], ["N", 0.3333, 0.5, 0.2199], ["N", 0.5, 0.8333, 0.2199], ["N", 0.5, 0.3333, 0.2199], ["N", 0.6667, 0.6667, 0.2199], ["N", 0.8333, 1.0, 0.2199], ["N", 0.6667, 0.1667, 0.2199], ["N", 0.8333, 0.5, 0.2199], ["N", 0.0, 0.8333, 0.2199], ["N", 1.0, 0.3333, 0.2199], ["H", 0.3333, 1.0, 0.2403], ["H", 0.1667, 0.1667, 0.2403], ["H", 0.3333, 0.5, 0.2403], ["H", 0.5, 0.8333, 0.2403], ["H", 0.6667, 0.6667, 0.2403], ["H", 0.6667, 0.1667, 0.2403], ["H", 0.8333, 0.5, 0.2403], ["H", 0.0, 0.8333, 0.2403], ["H", 1.0, 0.3333, 0.2403], ["O", 0.9024, 0.5964, 0.787], ["O", 0.2274, 0.3234, 0.8818], ["Hf", 0.133, 0.7867, 0.784], ["O", 0.838, 0.1846, 0.9637], ["O", 0.8653, 0.9986, 0.7789], ["Hf", 0.9972, 0.5255, 0.8891], ["O", 0.6926, 0.351, 0.9659], ["Sr", 0.8257, 0.7749, 0.7968], ["O", 0.6105, 0.4332, 0.6627], ["O", 0.1502, 0.4716, 0.9158], ["O", 0.3855, 0.588, 0.7872], ["O", 0.585, 0.304, 0.7353], ["O", 0.6601, 0.8543, 0.5945], ["O", 0.954, 0.4646, 0.6597], ["Hf", 0.0673, 0.6654, 0.6662], ["O", 0.0016, 0.5, 0.9624], ["O", 0.2009, 0.2871, 0.5947], ["O", 0.5103, 0.5348, 0.5986], ["O", 0.1608, 0.7588, 0.6332], ["Sr", 0.7372, 0.3461, 0.6909], ["Sr", 0.0355, 0.1359, 0.8126], ["O", 0.456, 0.5751, 0.8981], ["Sr", 0.6989, 0.0057, 0.933], ["O", 0.3295, 0.4953, 0.7239], ["O", 0.8607, 0.3743, 0.9157], ["Sr", 0.0729, 0.5783, 0.7321], ["Hf", 0.8208, 0.5047, 0.9412], ["O", 0.1835, 0.6381, 0.7727], ["Hf", 0.2343, 0.5844, 0.8091], ["Hf", 0.3117, 0.1916, 0.8697], ["O", 0.9852, 0.6574, 0.9163], ["Sr", 0.6506, 0.5198, 0.8762], ["O", 0.5846, 0.8936, 0.8856], ["O", 0.6969, 0.7241, 0.841], ["O", 0.8629, 0.1623, 0.5988], ["Hf", 0.8558, 0.0761, 0.7447], ["O", 0.3218, 0.9655, 0.7753], ["Sr", 0.3741, 0.0047, 0.6837], ["O", 0.5189, 0.7319, 0.6486], ["O", 0.6654, 0.3044, 0.7895], ["Sr", 0.4064, 0.3241, 0.6293], ["Sr", 0.879, 0.4187, 0.8199], ["Sr", 0.558, 0.1067, 0.7586], ["O", 0.9481, 0.2787, 0.7428], ["O", 0.7447, 0.8694, 0.9633], ["Sr", 0.5048, 0.185, 0.9395], ["Sr", 0.8147, 0.5117, 0.6201], ["O", 0.2087, 0.6748, 0.8834], ["Hf", 0.9935, 0.3294, 0.9412], ["Hf", 0.496, 0.6976, 0.6108], ["O", 0.9814, 0.4867, 0.5967], ["O", 0.6566, 0.4837, 0.9217], ["Sr", 0.1903, 0.3828, 0.7615], ["Sr", 0.3156, 0.36, 0.9321], ["Hf", 0.7304, 0.8725, 0.8685], ["Sr", 0.2351, 0.7107, 0.9393], ["O", 0.394, 0.64, 0.9626], ["Sr", 0.6107, 0.6666, 0.9367], ["Sr", 0.8651, 0.7527, 0.7208], ["Sr", 0.7143, 0.6836, 0.6604], ["Sr", 0.6583, 0.1312, 0.6233], ["Hf", 0.013, 0.2014, 0.877], ["O", 0.4562, 0.3308, 0.8456], ["Sr", 0.6873, 0.9395, 0.6848], ["O", 0.9536, 0.0171, 0.7199], ["O", 0.238, 0.2194, 0.7833], ["Sr", 0.9824, 0.8652, 0.9363], ["O", 0.6315, 0.3096, 0.599], ["O", 0.083, 0.3905, 0.8073], ["O", 0.4578, 0.9708, 0.5962], ["O", 0.8411, 0.5215, 0.7279], ["Sr", 0.3393, 0.5799, 0.6811], ["O", 0.1624, 0.8579, 0.9617], ["Hf", 0.7263, 0.4603, 0.7617], ["O", 0.2197, 0.7179, 0.6918], ["O", 0.6161, 0.1049, 0.6716], ["Sr", 0.066, 0.8308, 0.8523], ["O", 0.8208, 0.8329, 0.8976], ["O", 0.0705, 0.9037, 0.8066], ["O", 0.6533, 0.5909, 0.7668], ["O", 0.6295, 0.7005, 0.7025], ["O", 0.0683, 0.8022, 0.7473], ["O", 0.3171, 0.6574, 0.5959], ["O", 0.2422, 0.3613, 0.6575], ["O", 0.5039, 0.9854, 0.9602], ["Sr", 0.9081, 0.967, 0.6107], ["O", 0.0254, 0.381, 0.8658], ["Sr", 0.46, 0.3831, 0.7068], ["Sr", 0.1835, 0.0531, 0.7464], ["O", 0.1373, 0.3196, 0.9639], ["O", 0.3602, 0.235, 0.9654], ["O", 0.335, 0.0734, 0.6398], ["O", 0.8728, 0.9735, 0.6552], ["O", 0.3478, 0.5979, 0.8432], ["Sr", 0.0809, 0.3772, 0.6223], ["Hf", 0.2812, 0.9305, 0.614], ["Hf", 0.2816, 0.5282, 0.8808], ["O", 0.94, 0.7273, 0.6765], ["O", 0.1796, 0.9691, 0.5861], ["O", 0.8884, 0.5537, 0.8609], ["O", 0.1937, 0.736, 0.8221], ["O", 0.8307, 0.6639, 0.9633], ["O", 0.1001, 0.0864, 0.8595], ["Sr", 0.5173, 0.6946, 0.746], ["O", 0.8488, 0.7176, 0.5973], ["O", 0.3114, 0.02, 0.8552], ["Sr", 0.3546, 0.1285, 0.809], ["O", 0.8516, 0.0642, 0.8534], ["Sr", 0.5005, 0.5203, 0.8159], ["Sr", 0.094, 0.1306, 0.6793], ["Sr", 0.3901, 0.8531, 0.857], ["O", 0.2854, 0.1358, 0.7033], ["O", 0.3821, 0.2155, 0.905], ["O", 0.9533, 0.1648, 0.9142], ["O", 0.6557, 0.9797, 0.7344]]}, "definitions": "The barrier for holes is the channel's valence edge less the insulator's, and that for electrons is the insulator's conduction edge less the channel's. By our own rule, the glass's valence edge passes over one filled level for every 20 anions, which in oxides usually puts it 0.2 to 0.7 eV under the highest, and with nitrogen can put it further. Its conduction edge passes over up to as many empty levels that are spread over fewer than ten atoms.", "run_times": ["r²SCAN and HSE06 on the channel's crystal (4 atoms): 11 s on 16 vCPUs (Intel Xeon).", "melt, quench and vibrations of the glass with PET-MAD, 6 runs (99 atoms): 1,727 to 2,499 s each on 4 vCPUs (AMD EPYC).", "r²SCAN relaxation of the glass in the DFT code, 6 runs (99 atoms): 224 to 1,028 s each on 16 vCPUs (AMD EPYC, Intel Xeon).", "levels of the glass in the DFT code, once with HSE06 and twice with dielectric-dependent PBE0, 6 runs (99 atoms): 492 to 1,170 s each on 16 vCPUs (AMD EPYC, Intel Xeon).", "melt and quench of the insulator on the channel with PET-MAD, 10 runs (283 atoms): 1,116 to 3,912 s each on 16 vCPUs (AMD EPYC).", "r²SCAN relaxation of the stack in the DFT code, 10 runs (373 atoms): 439 to 1,441 s each on 16 vCPUs (Intel Xeon)."]}